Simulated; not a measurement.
{"formula": "Hg2TiV2S6", "space_group": "C2/m", "property": "magnetocrystalline anisotropy and orbital moments", "method": {"name": "r²SCAN with spin–orbit coupling, in the projected form, by second variation, summed by tetrahedra", "program": "dft", "known_error": "On 20 ferromagnetic metals in our tests, given their measured structures and orders, it had the measured easy direction for 16 and the anisotropy constant within a factor of two for 10, but another order can reverse its sign. r²SCAN has no unique form for spins that can tilt. On 60 random magnets with small cells, in the DFT code but with smearing, older PAW data and coarser k-meshes, the spin–orbit part in its multicollinear form, which we trust less, differed from the projected form's by a median of 21%, and had the other sign for 6. In the projected form, second variation came within 10% of self-consistent runs for 56 of the 58 of those that had both."}, "notes": ["These values belong to the calculated collinear order, which may well not be the real one, and another order would have others.", "With so heavy an element, second variation can be a third off a self-consistent result.", "The anisotropy is for 0 K, and includes the dipolar energy. We haven't tested the orbital moments against measurements.", "An element's sites are numbered as they come in the structure.", "The remaining notes are on the crystal's structure and ground state.", "Without a U, r²SCAN+rVV10 can turn an insulating sulfide or selenide with moments into a metal, as r²SCAN did GaV₄S₈ in our tests, though most such metals had no gap in HSE06 either.", "r²SCAN+rVV10 can give a metal moments that are too large, or that the real one lacks, and can choose the wrong order."], "caution": "The crystal's structure or ground state is in some doubt; see the notes after the results.", "structure": {"cell": {"a": 5.711, "b": 9.975, "c": 9.109, "beta": 110.93}, "sites": [["Hg", "4g", 0, 0.2474, 0], ["Ti", "2c", 0, 0, 0.5], ["V", "4h", 0, 0.3404, 0.5], ["S", "4i", 0.238, 0, 0.3264], ["S", "8j", 0.2607, 0.1686, 0.6638]], "relaxed_in": "r²SCAN+rVV10", "starting_structure": "a calculated one from the Alexandria database"}, "values": {"anisotropy_constant_MJ_per_m3": 0.061, "anisotropy_energy_meV_per_magnetic_atom": 0.046, "easy_axis": "b", "hard_axis": "[1 0 0.59]", "direction_is_clear_of_the_k_point_error": true, "spin_magnetisation_T": 0.12, "orbital_moments_μB": {"spins along b": {"V": -0.027, "S1": 0.002, "S2": 0.001}, "spins along [1 0 −0.72]": {"V": -0.023, "S1": 0.001, "S2": 0.002}}}, "ground_state": {"method": "r²SCAN+rVV10", "program": "dft", "energy_above_hull_meV_per_atom": 89, "magnetic_order": "ferromagnetic", "kind_of_order_is_decided_in_this_method": false}, "notes_on_the_results": {"notes": ["Spin–orbit coupling is added to the collinear state by second variation. In r²SCAN the spin moments within atomic spheres are Ti 0.17, V 1.21, S1 −0.08, S2 −0.08 μB.", "The easiest direction is b. Spins along [1 0 −0.72] cost 0.046 meV per magnetic atom more, and along [1 0 0.59], the hardest, 0.079. The barrier between the first two is K = 0.061 MJ/m³, to within about 0.013 from the k-points and how they are summed.", "In meV per magnetic atom, the energy along [1 0 −0.72] less that along b is made of +0.051 from spin–orbit coupling in second variation with smearing, −0.010 from removing the smearing and +0.004 from the dipolar fields between the atoms (without a sample's shape). Half the change in each element's spin–orbit energy is Hg +0.037, Ti +0.004, V −0.008, S +0.019. That splits what two elements cause together equally between them, and would add up to the first part if second order were exact.", "Orbital moments are means over a site's atoms, projected on orthogonalised (Löwdin) atomic orbitals, in second variation, and positive where parallel to the atom's spin.", "The anisotropy field 2|K|/M would be 1.25 T and the hardness 2.27, but no field, magnetic hardness or energy product is given as a value where μ₀M is under 0.2 T.", "The dipolar part is summed over the spin density of the run without spin–orbit coupling. It leaves out each atom's field on itself, taking an atom to be all the points that lie nearest to it.", "In its projected form, r²SCAN sees the spin density only along the direction that is being tested, so a tilt of the spins away from that direction has no exchange field.", "The finest k-mesh has 1,440 points. The directions' energies are summed on it by tetrahedra, which have no smearing but converge more slowly with the k-mesh. The density, the spin and orbital moments and the elements' shares have a Gaussian smearing of 0.1 eV. The PAW data and the cutoff, of 429 eV, are the defaults of the DFT code.", "The remaining notes are on the crystal's structure and ground state.", "The crystal's relaxation moved far from the starting structure.", "The crystal's strongest bonds, judged by their lengths, formed layers before its relaxation, and now form a three-dimensional network.", "The magnetic order is undecided, since the lowest states are too close to rank with confidence."]}, "run_times": {"this_property": ["r²SCAN single point (11 atoms, 180 k-points, spin-polarised): 25 s on 4 vCPUs (Intel Xeon).", "NumPy and SciPy, dipolar sum over the spin density: 4 s on 4 vCPUs (Intel Xeon).", "r²SCAN single point with force-theorem magnetic anisotropy, continued from the converged state (11 atoms, 180 k-points, 1,440-point k-mesh for the non-self-consistent bands, spin-polarised): 4.3 min on 4 vCPUs (Intel Xeon).", "Together these used 19 vCPU-minutes."]}}